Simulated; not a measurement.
{"formula": "K2PbO3", "space_group": "Pnma", "property": "relaxed structure and formation energy", "method": {"name": "r²SCAN", "program": "dft", "known_error": "On oxides and halides in our tests, it missed measured formation enthalpies by 0.07 eV per atom and volumes by 1% on average. Its competing phases and elements may have used any of our builds. Put on one zero, their energies agreed within 0.13 meV per atom in nine of ten, but about one magnetic run in fifty ended in another state."}, "notes": ["A learned potential took the relaxation's first steps, and DFT finished it. No distortion of lower symmetry was looked for, except any that an order of spins or orbitals brings, so the crystal may be unstable against one.", "The values with spin–orbit coupling rest on a further run, with no atom moved. All the others leave it out. In our tests on four compounds of Pb, formation energies lay 0.12 eV per atom below measured enthalpies on average without the coupling, and 0.03 below with it.", "The hull is built from a list of measured and predicted phases of these elements, in the same method. Most of those were relaxed by a learned potential and then loosely by DFT, which in a few left the potential's cell as it was.", "Without spin–orbit coupling, which lowers free atoms of Tl, Pb, Bi and Po, the cohesive energy is too high.", "A label such as O1 counts that element's sites, in the structure's order.", "The formation energy is relative to bcc K, fcc Pb and O₂ molecules.", "A real form can lie above another if it is made at high pressure or temperature. DFT can also misrank two forms, as r²SCAN puts rutile above anatase, and hcp Co above bcc.", "The gap in r²SCAN is typically 20 to 30% too narrow, by our tests."], "structure": {"cell": {"a": 6.019, "b": 10.572, "c": 6.954}, "sites": [["K", "8d", 0.2314, 0.0857, 0.1117], ["Pb", "4c", 0.2689, 0.25, 0.6508], ["O", "4c", 0.3743, 0.25, 0.3736], ["O", "8d", 0.0066, 0.1158, 0.719]], "relaxed_in": "r²SCAN", "before_relaxation": {"source": "a calculated one from the Materials Project", "space_group": "Pnma", "cell": {"a": 6.024, "b": 10.578, "c": 6.97}, "sites": [["K", "8d", 0.2315, 0.0858, 0.112], ["Pb", "4c", 0.2678, 0.25, 0.6509], ["O", "4c", 0.374, 0.25, 0.3738], ["O", "8d", 0.0053, 0.1154, 0.7184]]}}, "values": {"formation_energy_eV_per_atom": -1.375, "energy_above_hull_meV_per_atom": 27, "cohesive_energy_eV_per_atom": 3.55, "band_gap_eV": 1.82, "gap_is_direct": true, "least_direct_gap_eV": 1.82, "density_g_per_cm3": 5.0, "volume_Å3_per_atom": 18.44, "magnetic_order": "none", "formation_energy_with_spin_orbit_eV_per_atom": -1.34, "band_gap_with_spin_orbit_eV": 1.83, "least_direct_gap_with_spin_orbit_eV": 1.83, "dimensions_of_bonding": 3, "is_polar": false, "nearest_neighbours_Å": {"Pb–O": 2.03, "K–O": 2.66}, "neighbours": {"K": "6 O at 2.66 to 3.06 Å", "Pb": "5 O (1 at 2.03, 2 at 2.17 and 2 at 2.21 Å) [PbO₅ square pyramid]", "O1": "1 Pb at 2.03 Å and 4 K (2 at 2.66 and 2 at 2.77 Å)", "O2": "2 Pb at 2.17 and 2.21 Å (98° apart) and 4 K at 2.75 to 3.06 Å"}, "shortest_distances_of_other_pairs_Å": {"Pb–Pb": 3.31, "K–K": 3.47, "K–Pb": 3.56}, "lowest_mixture_of_other_formulas": [{"formula": "K4PbO4", "space_group": "P-1", "share_of_atoms": 0.6, "formation_energy_eV_per_atom": -1.406, "structure_is_from": "the Materials Project"}, {"formula": "K2Pb3O7", "space_group": "Pnma", "share_of_atoms": 0.4, "formation_energy_eV_per_atom": -1.245, "structure_is_by_analogy": true}], "energy_above_that_mixture_meV_per_atom": -33}, "measured": ["Measured on K2PbO3 (P63/mcm): volume 15.87 Å³/atom (diffraction)."], "notes_on_the_results": {"notes": ["Through its 5 O, Pb shares edges with 2 Pb. That count leaves out K.", "The crystal lies 27 meV per atom above another structure of this formula, a measured one (COD 1527292) in space group P6_3/mcm. That structure has a formation energy of −1.402 eV per atom and 16.2 Å³ per atom, and is listed with 24 atoms in its primitive cell. On its own mesh of k-points, that structure's gap is 1.7 eV in r²SCAN.", "The relaxed crystal is itself among the listed phases, one from the Materials Project, and the Materials Project or the COD lists a sample in its space group.", "No moments survive from a start with parallel spins.", "The band gap is direct, at Γ. The valence bands are as high at a point near k = (0, 0.33, 0), to within 0.01 eV. Here k is in the reciprocal axes of the conventional cell."]}, "run_times": {"relaxation_and_ground_state": ["r²SCAN single point, 2 runs (24 atoms): 14 s (18 k-points) and 25 s (24 k-points, spin-polarised) on 4 vCPUs (AMD EPYC).", "r²SCAN single point (24 atoms, 90 k-points): 10 s on 16 vCPUs (AMD EPYC).", "r²SCAN relaxation (24 atoms, 24 k-points, 5 steps): 11 s on 16 vCPUs (AMD EPYC).", "r²SCAN single point with band energies (24 atoms, 24 k-points, bands at 58 k-points): 17 s on 16 vCPUs (AMD EPYC).", "r²SCAN single point with band energies (24 atoms, 24 k-points, bands at 11 k-points): 21 s on 4 vCPUs (AMD EPYC).", "r²SCAN+SOC single point with band energies (24 atoms, 18 k-points, bands at 14 k-points): 17 s on 16 vCPUs (AMD EPYC).", "Together these used 19 vCPU-minutes."]}}